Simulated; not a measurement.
{"formula": "Cs2KBi", "space_group": "P6_3/mmc", "property": "effective masses", "method": {"name": "r²SCAN+rVV10 without spin–orbit coupling or phonons, as the bare bands' conductivity masses, averaged over each edge's carriers at 300 K", "program": "The DFT code and BoltzTraP2 26.3.1", "known_error": "In our tests on two lead chalcogenides, of whose gaps spin–orbit coupling takes much, masses without it were about four times the measured ones or more."}, "notes": ["A carrier's mass is the harmonic mean over directions.", "The distance to the next band is the least at one k-point, among the states within 0.1 eV of the edge.", "The remaining notes are on the crystal's structure and ground state.", "The ground state's two gaps alone don't show whether spin–orbit coupling has inverted the bands.", "Without spin–orbit coupling, the gap in r²SCAN+rVV10 of a compound of Pb, Bi or Po can be far wider than the real one, as it is in PbTe and Bi₂Te₃.", "With spin–orbit coupling a gap in r²SCAN+rVV10 is usually too narrow, unless the bands are inverted, so it needn't be nearer the real one than the gap without."], "caution": "Some of these results are doubtful; see the notes after them.", "structure": {"cell": {"a": 6.29, "c": 12.053}, "sites": [["Cs", "4f", "1/3", "2/3", 0.5843], ["K", "2b", 0, 0, 0.25], ["Bi", "2c", "1/3", "2/3", 0.25]], "relaxed_in": "r²SCAN+rVV10", "starting_structure": "a calculated one, made by putting other elements into a structure from the Materials Project or the Crystallography Open Database and relaxing it with the learned potential PET-OMat"}, "values": {"electron_mass_mₑ": 0.17, "electron_masses_by_direction_mₑ": {"in the ab plane": 0.18, "along c": 0.16}, "electron_density_of_states_mass_mₑ": 0.16, "effective_density_of_conduction_states_at_300_K_per_cm3": 1.6e+18, "conduction_bottom_at": "Γ", "distance_to_the_next_conduction_band_eV": 1.69, "hole_mass_mₑ": 1.8, "hole_masses_by_direction_mₑ": {"in the ab plane": 1.8, "along c": 1.9}, "hole_density_of_states_mass_mₑ": 4.0, "effective_density_of_valence_states_at_300_K_per_cm3": 2e+20, "valence_top_at": "M", "distance_to_the_next_valence_band_eV": 0.0}, "ground_state": {"method": "r²SCAN+rVV10", "program": "dft", "energy_above_hull_meV_per_atom": 11, "magnetic_order": "none"}, "notes_on_the_results": {"notes": ["Spin–orbit coupling, which is left out, takes much of HSE06's gap, so the real masses may be far from these, and even several times lighter.", "Spin–orbit coupling may invert these bands, which would make these masses false.", "With spin–orbit coupling the valence top is at Γ, so the holes' masses may differ from these."]}, "run_times": {"this_property": ["r²SCAN+rVV10 single point with band energies, 2 runs (8 atoms, 75 k-points): 8 s (bands at 24 k-points) and 10 s (bands at 20 k-points) on 4 vCPUs (AMD EPYC).", "r²SCAN+rVV10 single point with band energies, 4 runs (8 atoms, 75 k-points): from 6 s (bands at 128 k-points) to 33 s (bands at 320 k-points) on 16 vCPUs, summing to 73 s.", "BoltzTraP2, band interpolation and Boltzmann transport (8 atoms, 6 bands, 252 irreducible k-points): 10 s on 4 vCPUs (AMD EPYC).", "Together these used 21 vCPU-minutes."]}}